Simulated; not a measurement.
{"formula": "CoAl2F9", "space_group": "C2/m", "property": "lattice thermal conductivity", "of": {"temperature_K": 300}, "method": {"name": "harmonic phonons by finite displacements in r²SCAN+U", "program": "Our DFT code for the forces and phonopy 4.13 for the interpolation, with our own scripts for the force constants and sums", "known_error": "In our tests of r²SCAN, 11 of 136 crystals with a measured structure had an imaginary mode, and in 7 crystals whose lowest mode was at 20i to 73i cm⁻¹, VASP's lay within 9 cm⁻¹ of it."}, "notes": ["Its magnetic state has less symmetry than its space group, as has any distortion that comes with it, which can split modes, and where it makes two kinds of one named point, the softer is listed.", "Wavevectors q are in the reciprocal axes of the conventional cell.", "The remaining notes are on the crystal's structure and ground state.", "In our tests on five chlorides and bromides, the gap in r²SCAN with a U was up to 1.5 eV too narrow. We have tested no fluoride, whose gap may be several eV too narrow.", "r²SCAN+U can choose the wrong magnetic order, or give one to a crystal that really has none.", "With a U, an order of the d orbitals can distort a crystal far more than it really does."], "caution": "Some of these results are doubtful; see the notes after them.", "structure": {"cell": {"a": 8.994, "b": 5.151, "c": 6.393, "beta": 90.1}, "sites": [["Co", "2a", 0, 0, 0], ["Al", "4i", 0.3335, 0, 0.3411], ["F", "2d", 0, 0.5, 0.5], ["F", "4f", 0.25, 0.25, 0.5], ["F", "4i", 0.1752, 0, 0.1724], ["F", "8j", 0.083, 0.254, 0.822]], "relaxed_in": "r²SCAN+U (U = 2.3 eV on Co)", "starting_structure": "a calculated one, made by putting other elements into a structure from the Materials Project or the Crystallography Open Database and relaxing it with the learned potential PET-OMat"}, "values": {"conductivity_W_per_m_K": null}, "ground_state": {"method": "r²SCAN+U", "program": "our DFT code", "energy_above_hull_meV_per_atom": 34, "magnetic_order": "antiferromagnetic"}, "notes_on_the_results": {"notes": ["No conductivity was calculated, since the Boltzmann equation needs every phonon to be real.", "There are imaginary modes at 6 of the 8 wavevectors that were calculated. The lowest calculated mode is 194i cm⁻¹ at q = (1, 0, 1/2). It has 99% of its kinetic energy on F, and moves the atoms mostly along b. F moves furthest. So the crystal would distort at 0 K, unless zero-point motion prevents it. Heat can make such a structure stable, which harmonic phonons can't show.", "Its d or f orbitals are ordered, and how its modes split depends on which of their states the search found.", "The remaining notes are on the crystal's structure and ground state.", "The crystal's structure is within 0.1 Å of space group P-3m1.", "The crystal's relaxation began in space group P-3m1 with 12 atoms in the primitive cell, and didn't keep that symmetry."]}, "run_times": {"this_property": ["Our DFT code, r²SCAN+U single point, 188 runs (spin-polarised): from 21 s (24 atoms, 96 k-points) to 96 s (48 atoms, 48 k-points) on 16 vCPUs, summing to 2.8 h.", "Our DFT code, PBEsol+U single point, 2 runs (24 atoms, 36 k-points, spin-polarised): 9 to 11 s each on 16 vCPUs (AMD EPYC).", "Our DFT code, PBEsol+U single point, 2 runs (24 atoms, 18 k-points, spin-polarised, light settings): 11 to 14 s each on 4 vCPUs (AMD EPYC).", "Our DFT code, PBEsol+U search for the lowest filling of the orbitals, 2 runs (24 atoms, 12 k-points, spin-polarised, light settings): 16 to 55 s each on 4 vCPUs (AMD EPYC).", "Our DFT code, PBEsol+U relaxation, 2 runs (24 atoms, spin-polarised): 24 s (120 k-points, 2 steps) and 60 s (36 k-points, 17 steps) on 16 vCPUs (AMD EPYC).", "Our DFT code, PBEsol+U single point with band energies, 2 runs (24 atoms, 120 k-points, spin-polarised): 19 s (bands at 68 k-points) and 33 s (bands at 140 k-points) on 16 vCPUs (AMD EPYC).", "Our DFT code, PBEsol+U DFPT permittivity and Born charges with their ground state (24 atoms, 48 k-points, further k-points of its own for the field's response, spin-polarised): 3.5 min on 16 vCPUs (AMD EPYC).", "phonopy, phonon spectrum and thermal properties from given force constants (12 atoms): 10 s on 4 vCPUs (AMD EPYC).", "phonopy, phonon density of states from given force constants (12 atoms): 6 s on 4 vCPUs (AMD EPYC).", "Together these used 47 vCPU-hours."]}}